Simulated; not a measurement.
{"formula": "Y4Mg7Si6", "space_group": "C2/m", "property": "electric field gradients and quadrupole couplings", "method": {"name": "r²SCAN", "program": "dft", "known_error": "In our tests on 74 crystals, 83 quadrupole couplings of various elements lay typically 10% from the measured ones, and within 25% four times in five, though small ones can be far off."}, "notes": ["The gradients are for atoms at rest. Vzz is the tensor's principal value of largest size. A coupling is the size of eQVzz/h, for the isotope's tabulated quadrupole moment Q (Stone, IAEA, INDC(NDS)-0833, 2021). A site's number counts its element's sites in the structure's order."], "caution": "Some of these results are doubtful; see the notes after them.", "values": {"sites": {"Y1": {"Vzz_1e21_V_per_m2": 2.9, "asymmetry": 0.64}, "Y2": {"Vzz_1e21_V_per_m2": 3.65, "asymmetry": 0.42}, "Mg1": {"Vzz_1e21_V_per_m2": 1.52, "asymmetry": 0.28, "Vzz_axis": "at 82° to its shortest bond (to Si)", "isotope": "25Mg", "quadrupole_coupling_size_MHz": 7.29, "highest_NQR_line_MHz": 2.15}, "Mg2": {"Vzz_1e21_V_per_m2": 1.61, "asymmetry": 0.4, "Vzz_axis": "along a", "isotope": "25Mg", "quadrupole_coupling_size_MHz": 7.77, "highest_NQR_line_MHz": 2.26}, "Mg3": {"Vzz_1e21_V_per_m2": -0.35, "asymmetry": 0.85, "Vzz_axis": "at 57° to its shortest bond (to Si)", "isotope": "25Mg", "quadrupole_coupling_size_MHz": 1.67, "highest_NQR_line_MHz": 0.453}, "Mg4": {"Vzz_1e21_V_per_m2": -1.4, "asymmetry": 0.81, "Vzz_axis": "towards a neighbouring Si", "isotope": "25Mg", "quadrupole_coupling_size_MHz": 6.75, "highest_NQR_line_MHz": 1.84}, "Si1": {"Vzz_1e21_V_per_m2": 1.71, "asymmetry": 0.19}, "Si2": {"Vzz_1e21_V_per_m2": -2.26, "asymmetry": 0.94}, "Si3": {"Vzz_1e21_V_per_m2": 1.25, "asymmetry": 0.23}}}, "structure": {"cell": {"a": 16.231, "b": 4.318, "c": 12.197, "beta": 122.12}, "sites": [["Y", "4i", 0.1307, 0, 0.339], ["Y", "4i", 0.2329, 0, 0.1145], ["Mg", "2a", 0, 0, 0], ["Mg", "4i", 0.1907, 0, 0.6521], ["Mg", "4i", 0.4361, 0, 0.1016], ["Mg", "4i", 0.4585, 0, 0.3597], ["Si", "4i", 0.1133, 0, 0.8167], ["Si", "4i", 0.3512, 0, 0.4808], ["Si", "4i", 0.3785, 0, 0.846]], "relaxed_in": "r²SCAN", "starting_structure": "a guess, made by putting other elements into a known structure and scaling its cell"}, "ground_state": {"method": "r²SCAN", "program": "dft", "energy_above_hull_meV_per_atom": 52, "magnetic_order": "none"}, "notes_on_the_results": {"notes": ["At Y1, Y2, Si1, Si2 and Si3, a coarser mesh of k-points may change the gradient by up to a quarter, or by 0.04 × 10²¹ V/m² where it is small.", "Where the asymmetry is near 1, Vzz's sign and axis say little."]}, "run_times": {"this_property": ["r²SCAN single point with electric field gradients, 2 runs (17 atoms): 12 s (288 k-points) and 18 s (540 k-points) on 16 vCPUs (AMD EPYC)."]}}